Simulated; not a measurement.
{"formula": "CuAlO(AsO4)", "space_group": "P2_1/c", "property": "band gap and magnetic moments under pressure", "method": {"name": "r²SCAN, from cells of slightly less and more volume with the shape and atoms relaxed, at 0 K", "program": "dft", "known_error": "In our tests of r²SCAN on nine mostly stiff crystals without moments, the gap's dE/d ln V was on average 1.0 eV from the measured one and its dE/dP 7 meV per GPa, though a soft crystal's error per GPa can be many times that, and those tests say nothing of a magnet's slopes."}, "notes": ["The remaining notes are on the crystal's structure and ground state.", "r²SCAN can choose the wrong magnetic order, or give one to a crystal that really has none."], "caution": "Some of these results are doubtful; see the notes after them.", "values": {"gap_slope_with_pressure_meV_per_GPa": -5.0, "gap_slope_with_log_volume_eV": 0.36, "least_direct_gap_slope_with_log_volume_eV": 0.25, "log_moment_slope_with_log_volume": -0.04, "hydrostatic_bulk_modulus_GPa": 72.2}, "structure": {"cell": {"a": 7.331, "b": 10.206, "c": 5.642, "beta": 100.26}, "sites": [["Cu", "4e", 0.0395, 0.1403, 0.0898], ["Al", "4e", 0.3535, 0.178, 0.5632], ["As", "4e", 0.2267, 0.6099, 0.9222], ["O", "4e", 0.0678, 0.6941, 0.0416], ["O", "4e", 0.1279, 0.5406, 0.6533], ["O", "4e", 0.2632, 0.2224, 0.2661], ["O", "4e", 0.3045, 0.0125, 0.6131], ["O", "4e", 0.405, 0.7032, 0.8757]], "relaxed_in": "r²SCAN", "starting_structure": "a measured one from the Crystallography Open Database"}, "ground_state": {"method": "r²SCAN", "program": "dft", "energy_above_hull_meV_per_atom": 0, "band_gap_eV": 1.86, "magnetic_order": "antiferromagnetic"}, "notes_on_the_results": {"notes": ["With 2% less and more volume (steps of 0.02 in ln V), and the shape and atoms relaxed, in the same magnetic order, the pressure changes by +1.49 and −1.40 GPa, which is a bulk modulus of 72.2 GPa. Each 1% of volume changes a by 0.22%, b by 0.32% and c by 0.47%, and the angles too.", "The r²SCAN gap changes by −8 meV when squeezed and by +7 meV when stretched, so dE/d ln V is 0.36 eV and dE/dP is −5.0 meV per GPa.", "The least direct gap changes by −5 meV when squeezed and by +5 meV when stretched, so its dE/d ln V is 0.25 eV and its dE/dP is −3.5 meV per GPa.", "The integral of the spin density's size, which is 0.13 μB per atom, changes by +0.09% when squeezed and by −0.07% when stretched, so d ln m/d ln V is −0.04.", "A slope of under 1 eV in the volume is within the method's error, so even its sign is unsure.", "The remaining notes are on the crystal's structure and ground state.", "Without a U, the gap in r²SCAN of a compound with moments on an open d shell can be several times too narrow."]}, "run_times": {"this_property": ["r²SCAN relaxation in a fixed cell, 9 runs (32 atoms, 108 k-points, spin-polarised): from 90 s (2 steps) to 3.6 min (6 steps) on 16 vCPUs (AMD EPYC), summing to 22 min.", "r²SCAN single point with band energies, 3 runs (32 atoms, 108 k-points, spin-polarised): from 55 s (bands at 29 k-points) to 83 s (bands at 36 k-points) on 16 vCPUs (AMD EPYC), summing to 3.4 min.", "Together these used 6.7 vCPU-hours."]}}